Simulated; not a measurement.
{"fragment": "SiH2Cl", "formula": "SiH2Cl", "covered_by": "O*, 12 in the cell, or 12.3 a nm²", "face": "CsCl-type RuSi(110)", "about": "Part of a network of reactions for the thermal atomic layer deposition of RuSi on itself. The slab was cut from the crystal at rev-vdW-DF2's lattice (a = 2.931 Å), and is 6.3 Å thick, with its lowest 50% of atoms held and Ru and Si outermost. In rev-vdW-DF2 it had the lowest surface energy of 8 endings of 5 low-index faces that aren't polar, each in its smallest cell, at chemical potentials midway between those of the film's equilibria with its two neighbouring solids. In rev-vdW-DF2's tests of this slab with Cl, CO and an adatom, a finer k-mesh than the energies' moved an energy of adsorption by up to 0.03 eV (1.5%), a wider cell (where the site was the same) by 0.02 eV (1.1%), and more held layers by 0.04 eV (2.2%), where the percentages are of those energies' mean size. The film is taken to be this form of the crystal, though it may grow in another, or be amorphous.", "method": "Plane-wave PAW DFT in our DFT code. rev-vdW-DF2 made the structures and vibrations, from starts that learned potentials proposed, and r²SCAN+rVV10, optB88-vdW and RPBE are single points on those structures. optB88-vdW is close kin to rev-vdW-DF2, so their agreement shows little. RPBE has no dispersion, so it binds large fragments too weakly, to the slab and to each other. A star marks what is adsorbed. Energies are electronic, with no zero-point energy unless they say so. PET-MAD ran with D3 dispersion. The slab is Ru32Si32, with its lowest 32 atoms held, in a cell of 0.97 nm² by 22.5 Å, with a dipole correction. Its k-mesh is 2×2 shifted for structures and 3×3 for energies, which are extrapolated from a Gaussian smearing of 0.2 eV. Each energy had a search for lower electronic states. rev-vdW-DF2's also tested for a magnet, and the other methods have spin only where it found one. In a bond or a structure the slab's atoms are marked (s) and the layer's (l), and z is from the slab's highest atom under the layer alone. Atoms count as bonded within 1.22 times the sum of their covalent radii plus 0.1 Å, and hollows of different stacking aren't told apart. Wavenumbers are with the slab held still, so by the reduced mass the stretch of a bond to one of its atoms is too low, by up to about half where that atom is much the lighter. The layer is held still too, so the stretch of a heavy atom's bond to one of its light atoms can be several times too low. The layer's copies are spectators, and whatever the equation names is added to them. Every structure has that same count, which stay whole on the slab but are arranged anew, and its energy is taken against the layer alone, as its own search arranged it, which needn't be the lowest way. What is added can squeeze the spectators into the rest of a small cell, which can cost more than on a wide face at this coverage. Only a metal atom that is added, bare or in a complex, may bond to spectators, and not if one of its ligands is their like. Any other bond to one counts as another species, and so as another step. Whether such a layer would form, or last at a process's temperature, isn't tested here.", "the_layer_alone_in_rev-vdW-DF2": {"copies_by_their_bonds": {"O to 2 Si": 6, "O to 2 Ru and 1 Si": 4, "O to 1 Ru and 2 Si": 2}, "it_rebuilds_the_face": "It moves atoms of the slab by up to about 1.5 Å."}, "known_errors": ["Against 9 binding energies of H, O and small molecules on Ru, Rh and Ir, derived from measurements, the mean absolute error was 0.33 eV (29% of the mean size) in rev-vdW-DF2, 0.49 (43%) in r²SCAN+rVV10, 0.33 (29%) in optB88-vdW and 0.29 (25%) in RPBE. In rev-vdW-DF2, all of them were too strong. RPBE's error is mostly that of NH₃ and two alkanes, which it binds too weakly or not at all. In rev-vdW-DF2, 7 differences between them of over 0.2 eV (0.61 on average) were 25% off, and 100% had the right sign. So rev-vdW-DF2 missed our pass mark (0.2 eV and 25%, with differences under 50% off and 85% right in sign). Trends between faces are barely tested. No measured case had a halogen, a precursor or a large ligand, or was on Mo or a compound.", "That check is of clean faces. Among spectators only two values were checked, water's binding among O on Ru and CO's barrier to burning among O on Rh (with 0.44 of a layer, against the measured 0.5), and the mean absolute error was 0.18 eV (20% of the mean size) in rev-vdW-DF2, 0.33 (37%) in r²SCAN+rVV10, 0.18 (21%) in optB88-vdW and 0.27 (30%) in RPBE. These are too few for a pass.", "A lower arrangement may exist. A fragment that is no step's reactant has seldom had such a start.", "Of 161 random states and tops on covered faces, a search twice as long from another seed found one lower by over 0.1 eV for 29 (18%), by 1.12 eV at most, and only a higher one for 25. It found one for 1 of the 2 that had none.", "In 14 random cases with no spin in the narrower cells, VASP's r²SCAN+rVV10 gave the saddles' heights over their two ends within 0.008 eV of this program's on average (1.0% of their mean size), and 0.04 eV at worst."], "search": "The learned potential PET-MAD relaxed 128 starts, and then 96 changes to the lowest. Some were set aside, as it bonded to a spectator (42 starts); one of the slab's atoms left its site (6 starts); it broke up (4 starts). Another learned potential relaxed the lowest again. DFT relaxed 2 of the proposed structures.", "reaction": "SiH4(g) + HCl(g) → SiH2Cl* + 1.5 H2(g)", "its_energy_eV": {"covered": {"rev-vdW-DF2": -1.0, "r²SCAN+rVV10": -1.12, "optB88-vdW": -1.02, "RPBE": -0.05, "range": "1.07 eV, 134% of their mean size (0.12 eV without RPBE)", "signs": "agree"}, "clean": {"rev-vdW-DF2": -2.23, "r²SCAN+rVV10": -2.38, "optB88-vdW": -2.14, "RPBE": -1.51}}, "rise_from_the_clean_face_eV": {"rev-vdW-DF2": 1.22, "r²SCAN+rVV10": 1.26, "optB88-vdW": 1.11, "RPBE": 1.46, "range": "0.35 eV, 28% of their mean size (0.15 eV without RPBE)", "signs": "agree"}, "in_rev-vdW-DF2": {"bonded": "Si to 1 Ru and 1 Si", "bonded_on_the_clean_face": "Si to 2 Ru; H to 1 Ru", "bonds_to_the_slab_Å": {"Si1–Ru(s)": [2.5], "Si1–Si(s)": [2.92]}, "own_bonds_Å": {"Si1–H2": 1.5, "Si1–H3": 1.49, "Si1–Cl4": 2.08}, "bader_charge_e": 0.12, "bader_charges_e": {"Si1": 2.11, "H2": -0.63, "H3": -0.64, "Cl4": -0.72}, "work_function_eV": {"the_layer_alone": 5.44, "with_it": 5.54}, "wavenumbers_cm-1": "34 75 113 164 244 496 515 687 786 940 2105 2145", "to_the_nearest_spectators_Å": ["H3–O(l) 2.43", "Si1–O(l) 2.73", "H2–O(l) 2.74"], "structure_Å": "Si1 0.00 0.00 1.05; H2 -1.28 -0.42 1.71; H3 0.91 -1.18 1.16; Cl4 0.82 1.44 2.32; Si(s) -0.02 -1.32 -1.55; Ru(s) -0.62 0.96 -1.16; O(l) 2.11 -2.72 -0.28; O(l) -1.90 1.90 0.60; O(l) -3.96 -0.13 1.25"}, "notes_on_the_results": {"doubts": ["SiH2Cl*, with the layer, moves an atom of the slab by about 2.07 Å, so it doesn't simply lie on the face as that was cut."]}, "run_times": ["a search for a fragment's layers with the learned potential PET-MAD (84 atoms): 2,364 s on 16 vCPUs (AMD EPYC).", "anneals by molecular dynamics, and relaxations with a learned potential, and not DFT (76 atoms): 105 s on one shared H100.", "relaxations with a learned potential, and not DFT, 2 runs (76 to 80 atoms): 2 to 3 s each on one shared H100.", "rev-vdW-DF2 relaxation of a slab in our DFT code, 6 runs (76 to 80 atoms): 54 to 119 s each on 16 vCPUs (AMD EPYC).", "rev-vdW-DF2 single point on a slab in our DFT code, with a search for lower electronic states, 5 runs (76 to 80 atoms): 15 to 358 s each on 16 vCPUs (AMD EPYC, Intel Xeon).", "a search for a fragment's poses with the learned potential PET-MAD (68 atoms): 106 s on 16 vCPUs (AMD EPYC).", "a search for a fragment's poses among spectators with the learned potential PET-MAD (80 atoms): 590 s on 16 vCPUs (Intel Xeon).", "r²SCAN+rVV10 single point on a slab in our DFT code, with a search for lower electronic states, 3 runs (76 to 80 atoms): 88 to 368 s each on 16 vCPUs (AMD EPYC, Intel Xeon).", "optB88-vdW single point on a slab in our DFT code, with a search for lower electronic states, 3 runs (76 to 80 atoms): 34 to 51 s each on 16 vCPUs (AMD EPYC, Intel Xeon).", "RPBE single point on a slab in our DFT code, with a search for lower electronic states, 3 runs (76 to 80 atoms): 30 to 43 s each on 16 vCPUs (AMD EPYC, Intel Xeon).", "rev-vdW-DF2 force constants of an adsorbate by finite differences in our DFT code (80 atoms): 339 s on 16 vCPUs (Intel Xeon)."]}